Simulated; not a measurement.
{"formula": "CsAgTc2O8", "space_group": "C2/m", "property": "electric field gradients and quadrupole couplings", "method": {"name": "r²SCAN", "program": "dft", "known_error": "In our tests on 74 crystals, 83 quadrupole couplings of various elements lay typically 10% from the measured ones, and within 25% four times in five, though small ones can be far off."}, "notes": ["The gradients are for atoms at rest. Vzz is the tensor's principal value of largest size. A coupling is the size of eQVzz/h, for the isotope's tabulated quadrupole moment Q (Stone, IAEA, INDC(NDS)-0833, 2021). A site's number counts its element's sites in the structure's order.", "The remaining notes are on the crystal's structure and ground state.", "r²SCAN puts Cu's and Ag's filled d levels too high, so such a compound's gap is typically 0.8 to 1.5 eV too narrow, and can close."], "caution": "Some of these results are doubtful; see the notes after them.", "values": {"sites": {"Cs": {"Vzz_1e21_V_per_m2": -7.66, "asymmetry": 0.66, "isotope": "133Cs", "quadrupole_coupling_size_MHz": 0.636, "highest_NQR_line_MHz": 0.13}, "Ag": {"Vzz_1e21_V_per_m2": 6.72, "asymmetry": 0.95}, "Tc": {"Vzz_1e21_V_per_m2": 2.02, "asymmetry": 0.56, "isotope": "99Tc", "quadrupole_coupling_size_MHz": 6.3, "highest_NQR_line_MHz": 1.02}, "O1": {"Vzz_1e21_V_per_m2": 3.22, "asymmetry": 0.18, "Vzz_axis": "towards a neighbouring Tc", "isotope": "17O", "quadrupole_coupling_size_MHz": 1.99, "highest_NQR_line_MHz": 0.594}, "O2": {"Vzz_1e21_V_per_m2": 2.93, "asymmetry": 0.32, "Vzz_axis": "towards a neighbouring Tc", "isotope": "17O", "quadrupole_coupling_size_MHz": 1.81, "highest_NQR_line_MHz": 0.533}, "O3": {"Vzz_1e21_V_per_m2": 3.37, "asymmetry": 0.65, "Vzz_axis": "at 14° to its shortest bond (to Tc)", "isotope": "17O", "quadrupole_coupling_size_MHz": 2.08, "highest_NQR_line_MHz": 0.585}}}, "structure": {"cell": {"a": 10.344, "b": 5.874, "c": 7.824, "beta": 116.43}, "sites": [["Cs", "2a", 0, 0, 0], ["Ag", "2d", 0, 0.5, 0.5], ["Tc", "4i", 0.2211, 0, 0.6697], ["O", "4i", 0.1578, 0, 0.4272], ["O", "4i", 0.406, 0, 0.7739], ["O", "8j", 0.1583, 0.2392, 0.7367]], "relaxed_in": "r²SCAN", "starting_structure": "a calculated one from the Alexandria database"}, "ground_state": {"method": "r²SCAN", "program": "dft", "energy_above_hull_meV_per_atom": 23, "magnetic_order": "none"}, "notes_on_the_results": {"notes": ["By Löwdin's projections, O1's p orbital along the axis of Vzz holds 1.46 electrons, and the two across it 1.62 each on average; O2's p orbital along the axis of Vzz holds 1.47 electrons, and the two across it 1.61 each on average; O3's p orbital along the axis of Vzz holds 1.49 electrons, and the two across it 1.62 each on average. These counts move charge from anions to cations, so they compare only between sites with like neighbours, and to about 0.03 electron. In our tests an imbalance of under 0.2 electron followed the gradient poorly.", "Where the asymmetry is near 1, Vzz's sign and axis say little.", "The remaining notes are on the crystal's structure and ground state.", "The crystal's relaxation moved far from the starting structure."]}, "run_times": {"this_property": ["r²SCAN single point with electric field gradients (12 atoms, 200 k-points): 36 s on 4 vCPUs (Intel Xeon).", "r²SCAN single point (12 atoms, 200 k-points): 47 s on 4 vCPUs (Intel Xeon).", "Together these used 5.5 vCPU-minutes."]}}